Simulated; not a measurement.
{"formula": "La8RuRh2", "space_group": "C2/m", "property": "plasma frequency and Fermi velocity", "method": {"name": "r²SCAN", "program": "The DFT code and BoltzTraP2 26.3.1", "known_error": "In our tests on 28 metals, its plasma frequencies missed the measured ones by 13% in the median and were mostly too high, most of all in the magnets Fe and FeSn, at 1.7 and 2.6 times the measured."}, "notes": ["BoltzTraP2 interpolated the bands from 1208 irreducible k-points. The sums over the Fermi surface are at 300 K, without spin–orbit coupling. The plasma frequency is Drude's, unscreened. All electrons are taken to have one mean free path λ, which isn't calculated. Correlations that make electrons heavier are left out."], "values": {"plasma_frequency_eV": 2.03, "rms_fermi_velocity_1e5_m_per_s": 2.34, "resistivity_times_mean_free_path_1e-16_ohm_m2": 30.2, "lowest_plasma_frequency_eV": 1.84, "highest_plasma_frequency_eV": 2.19, "resistivity_times_mean_free_path_along_best_axis_1e-16_ohm_m2": 26.0, "resistivity_times_mean_free_path_along_worst_axis_1e-16_ohm_m2": 36.7}, "structure": {"cell": {"a": 13.024, "b": 8.655, "c": 6.779, "beta": 105.87}, "sites": [["La", "4i", 0.1325, 0, 0.75], ["La", "4i", 0.4118, 0, 0.2382], ["La", "8j", 0.1422, 0.2173, 0.2531], ["Ru", "2a", 0, 0, 0], ["Rh", "4i", 0.2948, 0, 0.5292]], "relaxed_in": "r²SCAN", "starting_structure": "a calculated one from the Alexandria database"}, "ground_state": {"method": "r²SCAN", "program": "dft", "energy_above_hull_meV_per_atom": 70, "magnetic_order": "none"}, "notes_on_the_results": {"notes": ["The plasma frequency is 2.19 eV at 3° from the normal to the ab plane, 2.06 at 3° from a and 1.84 along b, with a root mean square of 2.03. On their own k-mesh, these sums have 0.96 states per eV and atom at the Fermi level.", "The resistivity times λ is 26.0 × 10⁻¹⁶ Ω m² at 29° from the normal to the ab plane, 29.6 at 5° from [10−1] and 36.7 along b, with a harmonic mean of 30.2."]}, "run_times": {"this_property": ["r²SCAN single point with band energies, 7 runs (11 atoms, 126 k-points): from 17 s (bands at 60 k-points) to 75 s (bands at 1,208 k-points) on 16 vCPUs, summing to 5.2 min.", "BoltzTraP2, band interpolation and Boltzmann transport, 4 runs (11 atoms, 9 bands): from 3 s (60 irreducible k-points) to 10 s (1,208 irreducible k-points) on 4 vCPUs (AMD EPYC), summing to 19 s.", "Together these used 85 vCPU-minutes."]}}